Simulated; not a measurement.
{"formula": "C8H14F3PS", "space_group": "P-1", "property": "effective masses", "method": {"name": "r²SCAN+rVV10 without spin–orbit coupling or phonons, as the bare bands' conductivity masses, averaged over each edge's carriers at 300 K", "program": "The DFT code and BoltzTraP2 26.3.1"}, "notes": ["A carrier's mass is the harmonic mean over directions.", "The distance to the next band is the least at one k-point, among the states within 0.1 eV of the edge.", "Values are capped at 50 mₑ. A heavier mass is only rough, and the interpolation's noise can make it far too light.", "Coordinates of k are in the reciprocal axes of the conventional cell.", "The remaining notes are on the crystal's structure and ground state.", "In a crystal of molecules, the gap in r²SCAN+rVV10 was typically 35 to 45% narrower than by G₀W₀ in our tests."], "structure": {"cell": {"a": 6.564, "b": 8.486, "c": 9.822, "alpha": 83.11, "beta": 72.27, "gamma": 88.8}, "sites": [["C", "2i", 0.0438, 0.0324, 0.2698], ["C", "2i", 0.1742, 0.6853, 0.1651], ["C", "2i", 0.2098, 0.7465, 0.0069], ["C", "2i", 0.2101, 0.5071, 0.1861], ["C", "2i", 0.2841, 1.002, 0.2248], ["C", "2i", 0.2594, 0.7198, 0.4247], ["C", "2i", 0.3966, 0.0883, 0.3102], ["C", "2i", 0.3714, 0.6736, 0.5149], ["H", "2i", 0.0195, 0.1602, 0.2537], ["H", "2i", 0.0317, 0.0087, 0.6164], ["H", "2i", 0.0113, 0.7117, 0.2286], ["H", "2i", 0.0385, 0.0249, 0.7928], ["H", "2i", 0.0993, 0.6848, 0.967], ["H", "2i", 0.1046, 0.4456, 0.1419], ["H", "2i", 0.1835, 0.8739, 0.9894], ["H", "2i", 0.1758, 0.4613, 0.2995], ["H", "2i", 0.3524, 0.0446, 0.1099], ["H", "2i", 0.3725, 0.722, 0.9431], ["H", "2i", 0.3301, 0.0511, 0.4257], ["H", "2i", 0.3748, 0.4792, 0.1289], ["H", "2i", 0.3723, 0.2157, 0.292], ["H", "2i", 0.4317, 0.9334, 0.7219], ["P", "2i", 0.3537, 0.7915, 0.2342], ["S", "2i", 0.3429, 0.2437, 0.8565], ["F", "2i", 0.0426, 0.7117, 0.4833], ["F", "2i", 0.2824, 0.6232, 0.6516], ["F", "2i", 0.4198, 0.3302, 0.52]], "relaxed_in": "r²SCAN+rVV10", "starting_structure": "a measured one from the Crystallography Open Database"}, "values": {"electron_mass_mₑ": 10, "electron_masses_by_direction_mₑ": {"at 2° from [01−1]": 3.9, "at 16° from [1−1−1]": 46, "at 20° from [110]": "over 50"}, "electron_density_of_states_mass_mₑ": 12, "effective_density_of_conduction_states_at_300_K_per_cm3": 1e+21, "conduction_bottom_at": "zone-boundary point k = (0.5, 0, 0)", "distance_to_the_next_conduction_band_eV": 0.0, "hole_mass_mₑ": 8.7, "hole_masses_by_direction_mₑ": {"at 4° from a": 3.8, "at 4° from b": 14, "at 2° from the normal to the ab plane": "over 50"}, "hole_density_of_states_mass_mₑ": 8.2, "effective_density_of_valence_states_at_300_K_per_cm3": 5.9e+20, "valence_top_at": "zone-boundary point k = (0, 0, 0.5)", "distance_to_the_next_valence_band_eV": 0.0}, "ground_state": {"method": "r²SCAN+rVV10", "program": "dft", "energy_above_hull_meV_per_atom": 196, "magnetic_order": "none"}, "notes_on_the_results": {"notes": ["Electrons, whose edge lies at the zone-boundary point k = (0.5, 0, 0): 3.86 mₑ at 2° from [01−1], 46.4 at 16° from [1−1−1] and 69 at 20° from [110], with a harmonic mean of 10.2. Their density-of-states mass, with all bands and valleys, is 11.9 mₑ. At the edge's own wavevector, the next band lies 0.15 eV higher. Among the states within 0.1 eV of the edge, that vertical distance falls to zero.", "Holes, whose edge lies at the zone-boundary point k = (0, 0, 0.5): 3.77 mₑ at 4° from a, 13.6 at 4° from b and 140 at 2° from the normal to the ab plane, with a harmonic mean of 8.67. Their density-of-states mass, with all bands and valleys, is 8.20 mₑ. At the edge's own wavevector, the next band lies 0.10 eV lower. Among the states within 0.1 eV of the edge, that vertical distance falls to zero.", "The remaining notes are on the crystal's structure and ground state.", "Its volume ends 6% smaller than in the measured structure from which it began. The calculation leaves out thermal and zero-point expansion."], "on_the_method": {"known_error": "We have no test on crystals of molecules or on bands as narrow as its electrons' and holes', whose masses depend strongly on the functional, and whose real carriers often hop as small polarons."}}, "run_times": {"this_property": ["r²SCAN+rVV10 single point with band energies, 6 runs (54 atoms, 24 k-points): from 6 s (bands at 1 k-point) to 38 s (bands at 320 k-points) on 16 vCPUs (AMD EPYC), summing to 2.2 min.", "BoltzTraP2, band interpolation and Boltzmann transport (54 atoms, 7 bands, 382 irreducible k-points): 6 s on 4 vCPUs (Intel Xeon).", "Together these used 35 vCPU-minutes."]}}